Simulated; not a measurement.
{"formula": "RbCaTaS4", "space_group": "P2_1/m", "property": "spin–orbit splittings at the band edges", "method": {"name": "r²SCAN with spin–orbit coupling", "program": "dft", "known_error": "In our tests on 11 semiconductors with no atom heavier than tellurium, r²SCAN's split-off energies were typically 5% under the measured ones (in Carrier and Wei, arXiv:cond-mat/0403409), while its gaps are usually too narrow, and its spin splittings have had only one test against measurement (Sakano et al., arXiv:1205.3005)."}, "notes": ["The bands, and so the gap, were made self-consistent with spin–orbit coupling, with no atom moved.", "The crystal has an inversion, which with time reversal keeps every level twofold, so no band's spins are split.", "Coordinates of k are in the reciprocal axes of the conventional cell.", "The remaining notes are on the crystal's structure and ground state.", "The gap in r²SCAN+rVV10 is typically 20 to 30% too narrow, by our tests."], "values": {"r²SCAN_gap_without_the_coupling_eV": 2.76, "r²SCAN_gap_with_the_coupling_eV": 2.76, "valence_top_at": "near k = (0.38, 0, 0.25)", "conduction_bottom_at": "Γ", "valence_spin_splitting_meV": 0, "valence_spin_splitting_coefficient_α_eV_Å": 0, "conduction_spin_splitting_meV": 0, "conduction_spin_splitting_coefficient_α_eV_Å": 0}, "structure": {"cell": {"a": 6.726, "b": 6.86, "c": 8.948, "beta": 107.96}, "sites": [["Rb", "2e", 0.2367, 0.25, 0.4389], ["Ca", "2e", 0.2757, 0.25, 0.9504], ["Ta", "2e", 0.7232, 0.25, 0.8264], ["S", "2e", 0.9228, 0.25, 0.6633], ["S", "2e", 0.9312, 0.25, 0.0772], ["S", "4f", 0.5012, 0.0067, 0.2131]], "relaxed_in": "r²SCAN+rVV10", "starting_structure": "a calculated one from the Alexandria database"}, "ground_state": {"method": "r²SCAN+rVV10", "program": "dft", "energy_above_hull_meV_per_atom": 32, "magnetic_order": "none"}, "notes_on_the_results": {"notes": ["Without the coupling, neither edge is a threefold level that lies clear of the other bands, so no split-off energy is given."]}, "run_times": {"this_property": ["r²SCAN single point, 2 runs (14 atoms): 10 s (24 k-points) and 22 s (96 k-points) on 4 vCPUs (Intel Xeon).", "r²SCAN single point with band energies, 2 runs (14 atoms, 24 k-points): 9 s (bands at 46 k-points) and 13 s (bands at 85 k-points) on 16 vCPUs (Intel Xeon).", "r²SCAN single point with band energies (14 atoms, 24 k-points, bands at 20 k-points): 16 s on 4 vCPUs (Intel Xeon).", "r²SCAN+SOC single point with band energies (14 atoms, 24 k-points, with a search for the band edges over many further k-points): 16 s on 16 vCPUs (Intel Xeon).", "Together these used 13 vCPU-minutes."]}}